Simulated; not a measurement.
{"formula": "TiCoSb", "space_group": "F-43m", "property": "the elastic constants, and the bulk, shear and Young's moduli", "method": {"name": "small strains, starting from the crystal as relaxed in r²SCAN", "program": "our DFT code", "run_in": "r²SCAN", "as_run": ["Our DFT code strained the relaxed crystal, in r²SCAN."], "in_general": "The cell is strained slightly along each independent direction, its atoms are relaxed, and the elastic constants are read from the stresses, in the ground state's own method and magnetic order. The moduli are Hill's means for a dense polycrystal at 0 K. They say how a perfect crystal gives at first, and nothing of when it yields or breaks. Our DFT code, VASP or ABINIT gives the forces and stresses, and our own scripts fit the constants to them. Outside our DFT code they also relax the atoms, and they correct VASP's stress for its cutoff."}, "notes": ["Our DFT code strained the relaxed crystal, in r²SCAN."], "structure": {"cell": {"a": 5.853}, "sites": [["Ti", "4a", 0, 0, 0], ["Co", "4c", 0.25, 0.25, 0.25], ["Sb", "4b", 0.5, 0.5, 0.5]], "relaxed_in": "r²SCAN", "starting_structure": "a calculated one from the Materials Project"}, "values": {"bulk_modulus_in_GPa": 154, "shear_modulus_in_GPa": 85, "Young's_modulus_in_GPa": 215}, "notes_on_the_results": {"notes": ["Elastic constants in GPa (atoms relaxed under strains of about 1%): C₁₁ = 289, C₁₂ = 86.9, C₄₄ = 75.5.", "A polycrystal, by Hill's mean: bulk modulus 154 GPa, shear modulus 84.9 GPa, Young's modulus 215 GPa, Poisson's ratio 0.27."]}, "run_times": {"this_calculation": ["Our DFT code, r²SCAN relaxation in a fixed cell for the elastic constants, 2 runs (3 atoms, 7×7×7 k-mesh, 3 steps): 8 to 14 s each on 4 vCPUs (Intel Xeon Platinum 8488C)."]}}